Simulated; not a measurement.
{"formula": "Ga12Al6Sn", "space_group": "R-3m", "property": "optical response and colour of a metal", "method": {"name": "r²SCAN", "program": "dft", "known_error": "In our tests on 21 metals, its reflectance near 633 nm missed the measured one by 4 percentage points in the median, but by 19 to 28 in copper, TiN and AuAl₂, and in an earlier test by 38 in VN."}, "notes": ["The spectrum is that of independent particles, without local fields or spin–orbit coupling. The free electrons' damping isn't calculated, but taken as 0.1 eV. The transitions between bands are smeared by 0.1 eV, and their lifetimes, which would smooth peaks and dips, are left out.", "A reflectance is a flat surface's at normal incidence, and the colour is that of its mirror reflection in daylight. They and ε are means over polarisations. The film is free-standing and has that mean ε, and the sunlight is AM1.5G. The sphere is far smaller than the wavelength, and a value for a range is a mean over photon energy.", "The lowest plasmon is taken as the first energy at which ε₁ rises through zero with an ε₂ under 2, or under 5 if that zero is sharp. The strongest peak of energy loss can lie far higher. Over 8 eV ε₁ often grazes zero, so the plasmon can be many eV wide, and another zero could have counted. Its energy hasn't been tested against measurement.", "The remaining notes are on the crystal's structure and ground state.", "r²SCAN puts grey tin, the reference for Sn, about 0.1 eV per atom too far below white tin, the metal (against the real difference in Mehl et al., arXiv:2010.07168). So a metal's formation energy can be about 0.1 eV too high for each Sn atom, as our fit to measured intermetallics also finds, with a wide scatter. That changes its energy above the hull only where elemental Sn is a competing phase."], "values": {"unscreened_plasma_energy_of_free_electrons_eV": 6.31, "least_unscreened_plasma_energy_over_polarisations_eV": 6.23, "polarisation_of_plasmon_and_onset": "none, as they are those of the mean ε", "lowest_plasmon_eV": 14.2, "interband_onset_eV": null, "reflectance_percent": {"450 nm": 85, "550 nm": 85, "633 nm": 85, "650 nm": 85}, "permittivity_at_633_nm": {"ε1": -43, "ε2": 29}, "interband_ε2": {"0.5 eV": 286, "0.75 eV": 158, "1 eV": 105, "1.25 eV": 69, "1.5 eV": 50, "2 eV": 27, "3 eV": 10, "5 eV": 2.4}, "plasmonic_quality_−ε1/ε2_at_633_nm": 1.5, "colour_CIELAB": {"L*": 94, "a*": 0, "b*": 0, "C*": 0}, "sunlight_absorbed_by_an_opaque_piece_percent": 14, "daylight_through_a_10_nm_film_percent": 10, "width_of_hyperbolic_range_eV": 0.0, "absorption_of_a_small_sphere_in_water_um2_per_um3": {"400 to 700 nm": 4.6, "700 to 1350 nm": 1.2}, "mean_interband_ε2_from_800_to_2500_nm": 120}, "structure": {"cell": {"a": 12.286, "c": 8.132}, "sites": [["Ga", "18f", 0.383, 0, 0], ["Ga", "18h", 0.0911, 0.9089, 0.7511], ["Al", "18h", 0.1243, 0.8757, 0.0721], ["Sn", "3b", 0, 0, 0.5]], "relaxed_in": "r²SCAN", "starting_structure": "a calculated one from the Alexandria database"}, "ground_state": {"method": "r²SCAN", "program": "dft", "energy_above_hull_meV_per_atom": 85, "magnetic_order": "none"}, "notes_on_the_results": {"notes": ["The free electrons' plasma energy is 6.31 eV (6.2 across c and 6.5 along c). With the transitions between bands, the lowest plasmon lies at 14.20 eV, where the mean ε₁ rises through zero and ε₂, with the free electrons' part, is 0.10.", "The mean ε₂ of the transitions between bands is already over 1 at 0.3 eV, the lowest energy that is looked at, so no onset is given. A clear window, in which it stays under 1 just above the plasmon, is looked for only where the plasmon lies under 5 eV.", "At 633 nm, depending on the polarisation, it reflects 84% across c and 88% along c, a contrast of 4 points.", "The absorption of a small sphere of it in water has no strong, clear peak between 0.5 and 5 eV, but rises to 49 μm² per μm³ by 5 eV. The sphere's plasmon needs ε₁ near −3.5 and a small ε₂."]}, "run_times": {"this_property": ["r²SCAN single point with independent-particle optics (19 atoms, 6×6×6 k-mesh, 202 bands, k·p interpolation between the k-points): 76 s on 16 vCPUs (Intel Xeon)."]}}